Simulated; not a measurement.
{"material": "amorphous B₀.₆Y₀.₄O₁.₅ on 4H-SiC", "family": "amorphous insulators on GaN and silicon carbide", "design": {"channel": "4H-SiC", "host": "B", "guest": "Y", "share": 0.4, "nitrogen": 0}, "what": "one cell of amorphous B₀.₆Y₀.₄O₁.₅", "formula": "Y19B29O72", "method": "Quenched from the melt with the learned potential PET-MAD, which also gave the vibrations, and relaxed with its cell in r²SCAN (our DFT code). The gap with vibrations is from one snapshot, so its difference from the gap at rest is noisy. A gap is at Γ. It passes over one filled level for every 20 anions, and up to as many empty ones that are spread over fewer than ten atoms. The optical permittivity is from r²SCAN in VASP.", "check_against_measurements": {"summary": "Barriers for holes were compared with 18 photoemission values from three groups, mostly of simple oxides on GaN. A change of insulator within one group's values was 0.63 eV off, against 1.03 eV for predicting no change, but among the metal oxides alone it was hardly better than predicting no change. Barriers for electrons failed the same check (1.6 eV off, no better than no change), and oxynitrides, the interface's own dipole and the other properties are unchecked.", "properties": {"barrier for holes": {"bar": "missed, with an error in a change of 0.63 eV, where 0.5 was allowed and predicting no change gives 1.03", "least_change_taken_as_resolved": "0.65 eV"}}, "failed": {"barrier for electrons": "an error in a change of 1.63 eV, against a bar of 0.50 and 1.60 for predicting no change"}}, "known_limit": "Against 12 measured cases on GaN and SiC, ten of this method's conduction edges were within about 0.8 eV, as often high as low. MgO's was about 3 eV too low, and that of an oxide of Al and Ti 1.5 eV too high. So a change in the barrier for electrons between insulators was no better than predicting none.", "caveats": ["By our own rule, a cell is partly crystallised if its cations' strongest Bragg peak is over half a perfect crystal's. Glassy ones have 0.15 to 0.4 of it, and some lie between.", "The hybrid's gaps of these glasses can miss those of real films by about 2 eV either way. Silica's is 9.9 eV against a measured 8.9 (Afanas'ev and Stesmans, 2000), and MgO's barriers on GaN are 2.3 eV for holes and 0.1 for electrons, against a measured 1.2 and 2.8 (Supardan and colleagues, 2019)."], "quench_ps": 13.8, "partly_crystallised": false, "density_g_cm3": 3.349, "optical_permittivity_zz": 2.821, "gap_ev": {"r2scan": 5.017, "hse06": 6.134, "dielectric_dependent_pbe0": 7.893, "dielectric_dependent_pbe0_with_vibrations": 7.85}, "cations": {"B": {"anions_around": 3.034, "median_bond_angstrom": 1.372}, "Y": {"anions_around": 6.947, "median_bond_angstrom": 2.324}}, "largest_force_left_ev_angstrom": 0.027, "structure_from_learned_potential": {"lattice_angstrom": [[11.648, 0.0, 0.0], [0.0, 11.648, 0.0], [0.0, 0.0, 11.648]], "sites_fractional": [["O", 0.6807, 0.2569, 0.1456], ["B", 0.9399, 0.7397, 0.406], ["O", 0.644, 0.7721, 0.5535], ["O", 0.9307, 0.48, 0.8928], ["B", 0.0537, 0.584, 0.2009], ["O", 0.9825, 0.823, 0.3273], ["B", 0.7389, 0.3077, 0.0607], ["Y", 0.0857, 0.4625, 0.7622], ["O", 0.7931, 0.2733, 0.4322], ["B", 0.3375, 0.0229, 0.9118], ["O", 0.9229, 0.5344, 0.532], ["O", 0.5765, 0.0583, 0.1744], ["O", 0.5667, 0.074, 0.4314], ["Y", 0.0065, 0.0115, 0.3883], ["O", 0.4052, 0.5631, 0.9018], ["O", 0.6941, 0.4156, 0.0173], ["O", 0.8769, 0.1047, 0.272], ["O", 0.0753, 0.5993, 0.6498], ["B", 0.5323, 0.9502, 0.1827], ["B", 0.5941, 0.4559, 0.0711], ["O", 0.9744, 0.2833, 0.7824], ["O", 0.3268, 0.6662, 0.1075], ["O", 0.8322, 0.7005, 0.3906], ["O", 0.6344, 0.7461, 0.2503], ["O", 0.763, 0.1431, 0.8072], ["B", 0.0049, 0.6141, 0.5605], ["Y", 0.5221, 0.7709, 0.4065], ["O", 0.6007, 0.3297, 0.4204], ["B", 0.6523, 0.7944, 0.1458], ["B", 0.5482, 0.37, 0.7289], ["O", 0.0134, 0.7134, 0.4927], ["B", 0.2214, 0.0837, 0.2173], ["O", 0.5552, 0.4418, 0.8206], ["B", 0.7154, 0.3585, 0.4135], ["Y", 0.7356, 0.6032, 0.5318], ["O", 0.3631, 0.1655, 0.5227], ["O", 0.5739, 0.8713, 0.0954], ["B", 0.1889, 0.2383, 0.0827], ["O", 0.949, 0.7842, 0.8482], ["Y", 0.97, 0.4005, 0.0829], ["O", 0.7571, 0.4652, 0.3789], ["O", 0.9149, 0.8856, 0.674], ["O", 0.6127, 0.2275, 0.9083], ["Y", 0.0716, 0.1393, 0.8924], ["O", 0.1517, 0.1384, 0.135], ["Y", 0.2844, 0.4875, 0.0526], ["O", 0.5692, 0.5874, 0.4421], ["B", 0.8641, 0.5623, 0.9489], ["O", 0.9165, 0.0427, 0.9103], ["B", 0.3416, 0.3479, 0.7523], ["B", 0.0164, 0.238, 0.6814], ["O", 0.1168, 0.2922, 0.0069], ["O", 0.3888, 0.8673, 0.5053], ["O", 0.1877, 0.0054, 0.2922], ["O", 0.7201, 0.9337, 0.6486], ["B", 0.3534, 0.6739, 0.2115], ["B", 0.6379, 0.1547, 0.8217], ["O", 0.0273, 0.2033, 0.368], ["O", 0.39, 0.6711, 0.313], ["O", 0.1383, 0.0659, 0.5185], ["O", 0.6415, 0.3185, 0.6837], ["O", 0.305, 0.474, 0.2636], ["B", 0.7902, 0.6131, 0.7692], ["Y", 0.374, 0.0183, 0.4005], ["O", 0.0777, 0.6987, 0.1951], ["O", 0.2916, 0.289, 0.1114], ["O", 0.1544, 0.4243, 0.4071], ["Y", 0.7739, 0.6099, 0.2285], ["Y", 0.4939, 0.4676, 0.3255], ["O", 0.964, 0.5376, 0.2622], ["B", 0.3063, 0.5988, 0.8386], ["B", 0.1317, 0.0401, 0.6327], ["B", 0.9416, 0.2023, 0.2854], ["O", 0.1154, 0.5117, 0.1308], ["O", 0.266, 0.2866, 0.3218], ["O", 0.239, 0.0825, 0.9109], ["O", 0.3604, 0.9252, 0.8492], ["O", 0.8267, 0.7051, 0.7029], ["O", 0.1811, 0.9553, 0.6866], ["O", 0.7858, 0.6245, 0.8873], ["B", 0.2368, 0.4052, 0.327], ["Y", 0.5037, 0.2035, 0.0678], ["O", 0.2067, 0.5451, 0.8799], ["B", 0.4574, 0.4512, 0.895], ["Y", 0.5484, 0.9344, 0.8818], ["O", 0.8369, 0.281, 0.0041], ["O", 0.0682, 0.1284, 0.6986], ["O", 0.49, 0.4247, 0.0208], ["Y", 0.3315, 0.8407, 0.6828], ["O", 0.0005, 0.8774, 0.1336], ["O", 0.5644, 0.0937, 0.7572], ["O", 0.4318, 0.0578, 0.9767], ["O", 0.0281, 0.3034, 0.5877], ["O", 0.6013, 0.5127, 0.1712], ["O", 0.3123, 0.6731, 0.7536], ["O", 0.7583, 0.5175, 0.7142], ["O", 0.7519, 0.7657, 0.0926], ["B", 0.0214, 0.8005, 0.2144], ["B", 0.9015, 0.7937, 0.7452], ["B", 0.805, 0.0548, 0.8773], ["Y", 0.6871, 0.1474, 0.311], ["O", 0.5438, 0.8492, 0.7147], ["O", 0.7315, 0.9733, 0.9187], ["O", 0.4568, 0.2894, 0.2355], ["O", 0.4412, 0.3403, 0.6821], ["O", 0.2367, 0.3405, 0.7042], ["O", 0.8708, 0.5672, 0.0641], ["O", 0.3356, 0.124, 0.2251], ["B", 0.8315, 0.9343, 0.6029], ["B", 0.6348, 0.8513, 0.6394], ["O", 0.9232, 0.3048, 0.2315], ["O", 0.4672, 0.9108, 0.2689], ["B", 0.345, 0.2501, 0.2324], ["Y", 0.773, 0.3518, 0.8283], ["Y", 0.5388, 0.1852, 0.5732], ["Y", 0.8808, 0.8645, 0.9946], ["Y", 0.1985, 0.2514, 0.5053], ["Y", 0.9552, 0.3953, 0.4094], ["O", 0.3655, 0.3666, 0.8675], ["O", 0.864, 0.9836, 0.5051]]}, "structure_after_r2scan": {"lattice_angstrom": [[11.217, 0.097, 0.083], [0.097, 12.214, 0.438], [0.083, 0.438, 11.433]], "sites_fractional": [["O", 0.6992, 0.2399, 0.1473], ["B", 0.943, 0.7285, 0.4081], ["O", 0.6131, 0.759, 0.5622], ["O", 0.9317, 0.4834, 0.8953], ["B", 0.0532, 0.5731, 0.2131], ["O", 0.9916, 0.8186, 0.3347], ["B", 0.7619, 0.2918, 0.0623], ["Y", 0.1087, 0.4458, 0.7901], ["O", 0.7787, 0.2607, 0.4256], ["B", 0.3275, 0.0434, 0.9177], ["O", 0.9079, 0.5176, 0.5266], ["O", 0.5921, 0.0523, 0.1726], ["O", 0.5666, 0.088, 0.4313], ["Y", 0.0154, 0.0038, 0.3965], ["O", 0.4196, 0.56, 0.8934], ["O", 0.7189, 0.4044, 0.0216], ["O", 0.9167, 0.1064, 0.2563], ["O", 0.0655, 0.5564, 0.653], ["B", 0.54, 0.9526, 0.188], ["B", 0.6096, 0.4461, 0.0656], ["O", 0.9782, 0.2923, 0.7899], ["O", 0.3335, 0.6707, 0.1105], ["O", 0.8312, 0.6956, 0.3827], ["O", 0.6089, 0.7322, 0.2453], ["O", 0.7848, 0.1326, 0.8228], ["B", 0.9975, 0.5833, 0.5595], ["Y", 0.4851, 0.7615, 0.4094], ["O", 0.5819, 0.3321, 0.4524], ["B", 0.6317, 0.7874, 0.1405], ["B", 0.5624, 0.3633, 0.7234], ["O", 0.0152, 0.6838, 0.4935], ["B", 0.2269, 0.105, 0.2204], ["O", 0.5653, 0.4363, 0.8082], ["B", 0.6997, 0.3465, 0.4219], ["Y", 0.7204, 0.6, 0.5278], ["O", 0.3591, 0.15, 0.5411], ["O", 0.5631, 0.8791, 0.0971], ["B", 0.1917, 0.264, 0.0835], ["O", 0.9392, 0.8288, 0.7849], ["Y", 0.9688, 0.4144, 0.0883], ["O", 0.7373, 0.4514, 0.3802], ["O", 0.9021, 0.8807, 0.5809], ["O", 0.6303, 0.2304, 0.9085], ["Y", 0.0457, 0.1514, 0.9292], ["O", 0.1545, 0.1639, 0.1371], ["Y", 0.3032, 0.5018, 0.0675], ["O", 0.5497, 0.5885, 0.4368], ["B", 0.8783, 0.5743, 0.9402], ["O", 0.9249, 0.0165, 0.9358], ["B", 0.3488, 0.3432, 0.7492], ["B", 0.0091, 0.2347, 0.6932], ["O", 0.1197, 0.3166, 0.0017], ["O", 0.3785, 0.8757, 0.5166], ["O", 0.1934, 0.0217, 0.2937], ["O", 0.6964, 0.9276, 0.6085], ["B", 0.3193, 0.6982, 0.2144], ["B", 0.6593, 0.1558, 0.8297], ["O", 0.0466, 0.197, 0.3746], ["O", 0.3176, 0.7259, 0.3174], ["O", 0.116, 0.0645, 0.5429], ["O", 0.6637, 0.3194, 0.6812], ["O", 0.317, 0.4843, 0.2815], ["B", 0.8059, 0.6309, 0.7526], ["Y", 0.3853, 0.0264, 0.4093], ["O", 0.0796, 0.6794, 0.228], ["O", 0.2927, 0.3116, 0.1199], ["O", 0.1489, 0.4179, 0.4119], ["Y", 0.768, 0.6142, 0.2197], ["Y", 0.5098, 0.4589, 0.3288], ["O", 0.9515, 0.5241, 0.2603], ["B", 0.3117, 0.6061, 0.8434], ["B", 0.109, 0.039, 0.6616], ["B", 0.9702, 0.201, 0.2823], ["O", 0.1216, 0.5115, 0.1412], ["O", 0.2834, 0.2978, 0.3353], ["O", 0.2239, 0.0996, 0.9199], ["O", 0.3508, 0.9525, 0.8544], ["O", 0.8326, 0.7113, 0.6656], ["O", 0.1519, 0.9496, 0.7154], ["O", 0.8221, 0.6536, 0.869], ["B", 0.2444, 0.4094, 0.3402], ["Y", 0.5149, 0.2003, 0.0725], ["O", 0.2117, 0.5541, 0.8952], ["B", 0.4652, 0.4489, 0.8866], ["Y", 0.5431, 0.9454, 0.8865], ["O", 0.8652, 0.2717, 0.0044], ["O", 0.0539, 0.1284, 0.726], ["O", 0.5044, 0.4167, 0.0134], ["Y", 0.3187, 0.8568, 0.6997], ["O", 0.9858, 0.8319, 0.1234], ["O", 0.5819, 0.1009, 0.7672], ["O", 0.4276, 0.0734, 0.9794], ["O", 0.0103, 0.2839, 0.5857], ["O", 0.6115, 0.5072, 0.1582], ["O", 0.3101, 0.6893, 0.7641], ["O", 0.7611, 0.5367, 0.7229], ["O", 0.7291, 0.7555, 0.0785], ["B", 0.0199, 0.7803, 0.2223], ["B", 0.8967, 0.8092, 0.6835], ["B", 0.8168, 0.0346, 0.8856], ["Y", 0.7152, 0.1201, 0.3141], ["O", 0.5346, 0.8567, 0.7245], ["O", 0.7377, 0.9512, 0.9041], ["O", 0.4723, 0.2983, 0.2293], ["O", 0.4532, 0.3293, 0.6822], ["O", 0.2409, 0.3313, 0.7025], ["O", 0.8827, 0.5863, 0.0556], ["O", 0.3437, 0.1443, 0.2308], ["B", 0.7983, 0.9355, 0.5409], ["B", 0.6126, 0.845, 0.6327], ["O", 0.9407, 0.3038, 0.235], ["O", 0.4795, 0.9172, 0.2848], ["B", 0.3554, 0.2655, 0.237], ["Y", 0.7842, 0.3623, 0.8273], ["Y", 0.5431, 0.1813, 0.5787], ["Y", 0.8814, 0.8288, 0.9659], ["Y", 0.1918, 0.2379, 0.5123], ["Y", 0.9452, 0.3819, 0.4139], ["O", 0.366, 0.3761, 0.8611], ["O", 0.8136, 0.9994, 0.4409]]}, "run_times": ["r²SCAN and HSE06 on the channel's crystal in our DFT code (8 atoms): 8 s on 16 vCPUs (Intel Xeon).", "melt, quench and vibrations of the glass with PET-MAD, 6 runs (120 atoms): 2,183 to 2,695 s each on 4 vCPUs (AMD EPYC).", "r²SCAN relaxation of the glass in our DFT code, 6 runs (120 atoms): 312 to 987 s each on 16 vCPUs (Intel Xeon).", "levels of the glass in our DFT code, once with HSE06 and twice with dielectric-dependent PBE0, 6 runs (120 atoms): 339 to 738 s each on 16 vCPUs (Intel Xeon).", "melt and quench of the insulator on the channel with PET-MAD, 10 runs (285 atoms): 824 to 1,957 s each on 16 vCPUs (AMD EPYC, Intel Xeon).", "r²SCAN relaxation of the stack in our DFT code, 10 runs (381 atoms): 216 to 492 s each on 16 vCPUs (Intel Xeon)."]}